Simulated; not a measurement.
{"formula": "Pd5SnAs", "space_group": "P4/mmm", "property": "surface energy and work function", "of": {"face": "(1 0 0)", "termination": "half a plane of Pd2Sn, with Pd3As at 2.01 Å beneath it as cut"}, "method": {"name": "r²SCAN on a slab", "program": "dft", "known_error": "In our r²SCAN tests, work functions were 0.2 eV too low on average and up to 0.7 (37 faces of 16 crystals), and five elements' mean surface energies within 21% of measurement; compounds' are untested."}, "notes": ["The surface stress is rough: in our test on one face of a metal, it went from 0.8 to 1.9 N/m with the mesh and the thickness.", "The cut leaves half of one plane on each side, and a face that ends in a whole plane can have very different values.", "The cut breaks 24.8 Pd–Pd (2.85 to 2.99 Å), 14.2 Pd–Sn (2.85 Å) and 7.1 Pd–As (2.51 Å) bonds per nm², for the two new faces together.", "The slab is bare and stoichiometric. A learned potential (PET-OMat) chose its cut and starting positions, from which r²SCAN relaxed it. A reconstruction may have been missed, and no other thickness was tried.", "The values leave out spin–orbit coupling."], "values": {"surface_energy_J_per_m2": 1.18, "work_function_eV": 4.34, "tensile_surface_stress_averaged_over_directions_N_per_m": 0.8, "outer_atoms_move_out_from_slab_middle_A": {"Pd": -0.17, "Sn": -0.12}}, "structure": {"cell": {"a": 4.026, "c": 7.019}, "sites": [["Pd", "1a", 0, 0, 0], ["Pd", "4i", 0, 0.5, 0.2872], ["Sn", "1c", 0.5, 0.5, 0], ["As", "1b", 0, 0, 0.5]], "relaxed_in": "r²SCAN", "starting_structure": "a calculated one, made by putting other elements into a structure from the Materials Project or the Crystallography Open Database and relaxing it with the learned potential PET-OMat", "slab": {"atoms": 56, "thickness_A": 16.1, "surface_cell": {"a": 4.03, "b": 14.04, "gamma": 90.0}}}, "ground_state": {"method": "r²SCAN", "program": "dft", "energy_above_hull_meV_per_atom": 0, "magnetic_order": "none"}, "notes_on_the_results": {"notes": ["Another cut of this face gives 1.2 J/m², as the mean of its two sides."]}, "run_times": {"this_property": ["The learned potential PET-OMat, first guess at the structure, which DFT may not use (7 atoms): 9 s on 4 vCPUs (AMD EPYC).", "The learned potential PET-OMat, screening and relaxations of candidate slabs, 3 runs (at most 112 atoms): from 38 s (1 face) to 4.0 min (13 faces) on 16 vCPUs (AMD EPYC), summing to 5.3 min.", "r²SCAN relaxation in a fixed cell, 4 runs (cell with vacuum): from 28 s (28 atoms, 54 k-points, 4 steps) to 71 s (56 atoms, 27 k-points, 4 steps) on 16 vCPUs, summing to 3.5 min.", "r²SCAN single point, 6 runs: from 17 s (28 atoms, 100 k-points, cell with vacuum) to 3.0 min (56 atoms, 56 k-points, cell with vacuum) on 16 vCPUs, summing to 6.0 min.", "r²SCAN single point, 2 runs (7 atoms): 94 s (1,904 k-points) and 1.9 min (1,800 k-points) on 4 vCPUs (Intel Xeon).", "Together these used 4.2 vCPU-hours.", "These runs were for 4 cuts of its faces together."]}}